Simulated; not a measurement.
{"material": "amorphous SiO₂/largely crystalline HfO₂ with an oxide layer of 75% Dy and 25% Ce", "family": "dipole layers between amorphous silica and largely crystalline hafnia", "design": {"dopant": "Ce", "codopant": "Dy", "share": 75}, "added_cations_1e14_per_cm2": {"Ce": 1.81, "Dy": 5.44}, "method": "Learned potentials made this structure. NEP89 quenched the two films, and PET-MAD relaxed them, and then, with every mass set to 25 u, melted the middle of the stack at 5000 K, held it at 3200 K for 4.5 ps, cooled it to 1400 K in 9 ps and then to 100 K, and relaxed it. r²SCAN in our DFT code at 500 eV (PAW, Γ point, dipole correction) then relaxed it for up to 12 steps, towards 0.12 eV/Å. Atoms tagged 0 stayed where the potentials put them, and those tagged 2 moved as one body. The undoped stacks' and crystalline oxides' values were calculated beforehand in our DFT code, with the same PAW files. A threshold shift is the vacuum step of a blank, which is the same stack with a layer of HfO₂, less this stack's. The learned potential is poor for open 4f shells, so it melted Y in place of Dy, and only the DFT relaxation tells the two apart. There Dy is trivalent, with its 4f electrons held in the core, so their levels are left out of the gap.", "check_against_measurements": "This method missed its check: for six elements, differences between mean shifts were 0.32 V off, where 0.25 was allowed and predicting no change gives 0.44. That supports a large change's direction, and not its size. The other quantities are unchecked. No measured shift was compared for Ce. Measured with Dy alone, in other stacks: about −0.25 V from a 1 nm cap, of which an unknown share reached the interface (Van Elshocht et al., Journal of Vacuum Science and Technology B 27, 209, 2009).", "limits": "There is no silicon channel, gate metal or fixed charge, and the layer was put at the interface by hand. The potentials have no explicit long-range electrostatics. PET-MAD's energies favour large dipoles more than r²SCAN's do, so it probably exaggerates differences between layers. The slab's free faces can set its gap. The melt's height is fixed by an assumed volume for each oxide, which the added thickness mostly repeats.", "note": "This is one small glass. Its step scatters from glass to glass by 0.6 to 1.2 V, depending on the layer, so only the mean of many is a prediction. A state's shares are as our DFT code divides it among the atoms, and another division would give other shares.", "caution": "Some of these results are doubtful; see the notes after them.", "zero_of_the_shifts": "The blank only adds HfO₂ to HfO₂, which should shift nothing, yet its vacuum step lies 0.26 ± 0.05 V from that of the stack with no layer, for an unknown cause. So the zero of these shifts is unsure by about that much, and those from the blank were mostly more negative than the measured ones.", "threshold_shift_of_all_cells_V": {"mean": -0.515, "standard_error": 0.065, "cells": 123, "mean_from_the_stack_with_no_layer": -0.246}, "r2SCAN": {"vacuum_step_hafnia_less_silica_eV": 0.182, "slab_gap_eV": 1.549, "highest_filled_state_shares": {"O": 0.92, "Si": 0.0, "Hf": 0.04, "Ce": 0.03, "Dy": 0.0}, "lowest_empty_state_shares": {"O": 0.03, "Si": 0.0, "Hf": 0.0, "Ce": 0.97, "Dy": 0.0}, "threshold_shift_V": -0.636, "largest_force_left_eV_per_angstrom": 0.076, "dopants": {"Ce": {"effective_coordination_number": 4.32, "oxygen_bond_angstrom": 2.198, "share_of_its_oxygens_on_Si": 0.4, "share_of_its_oxygens_on_Hf": 0.6}, "Dy": {"effective_coordination_number": 6.1, "oxygen_bond_angstrom": 2.293, "share_of_its_oxygens_on_Si": 0.43, "share_of_its_oxygens_on_Hf": 0.77}}, "Si_O_Si_bridges": 42, "oxygens_on_one_Si": 13, "O_O_bonds": 0}, "structure_from_the_learned_potentials": {"cell_angstrom": [10.5, 10.5, 30.0], "elements": "O O Si Si Si O O O Si O O Si O O Si O Si O Si Si O O O O O Si O Si O O O O Si O Si Si O O Si O O O O Si O O O O O O Si O O Si O O O O O O Si O Si O Si Si O O O Si Si O O O O O O O Hf O O Hf O Hf O Hf Hf O Hf O Hf Hf O O Hf O O O Hf O O O O O O Hf O O Hf O O Hf O O Hf O Hf O Hf O Hf Hf Hf O Hf O Hf O O O Hf O O O O O O O O O Hf O O Hf Ce O Dy O Dy Dy O O O Dy O O O Dy O O O Ce Dy O O", "tags": "111000111001100110111010000111100000001000100111101011110011111010111000221111211121221112211211222122211221112111112111122122111212121122111112111111111111111111111", "positions_angstrom": [[3.754, 0.987, 10.522], [9.366, 0.569, 11.053], [0.796, 6.444, 11.488], [5.177, 0.056, 7.186], [10.236, 8.836, 7.572], [8.065, 0.122, 8.885], [9.446, 10.193, 15.705], [1.259, 1.462, 10.85], [8.068, 0.26, 15.051], [1.141, 4.42, 7.965], [4.697, 5.555, 6.005], [0.802, 5.16, 14.211], [7.222, 6.615, 15.383], [2.021, 5.082, 5.601], [1.091, 3.98, 6.399], [10.457, 1.737, 13.187], [2.07, 9.172, 11.872], [6.965, 6.523, 7.149], [8.951, 9.923, 10.005], [4.832, 4.205, 9.711], [1.191, 6.151, 9.948], [5.476, 10.496, 8.749], [8.082, 6.677, 9.558], [4.266, 1.364, 6.787], [8.49, 2.088, 7.156], [3.159, 6.142, 6.131], [2.283, 10.496, 5.815], [5.283, 1.072, 9.998], [9.833, 7.095, 11.537], [0.805, 5.246, 12.554], [4.916, 7.514, 11.92], [9.384, 10.019, 6.776], [2.674, 8.983, 6.329], [4.204, 9.258, 6.906], [2.622, 1.268, 6.799], [8.585, 3.684, 6.812], [8.774, 4.814, 7.993], [2.877, 6.382, 7.718], [2.319, 0.644, 9.925], [6.706, 0.15, 6.58], [2.934, 7.616, 5.447], [1.292, 8.655, 7.161], [0.723, 9.882, 12.447], [8.154, 0.487, 7.307], [1.854, 2.555, 6.221], [8.074, 8.86, 10.882], [3.235, 4.547, 9.564], [5.223, 8.646, 14.457], [5.394, 4.975, 11.039], [9.471, 7.399, 7.379], [6.087, 5.463, 15.111], [7.084, 4.106, 6.222], [7.35, 6.526, 12.064], [0.2, 0.819, 11.899], [6.22, 0.61, 11.21], [3.302, 9.482, 12.83], [10.009, 3.853, 5.966], [5.543, 4.683, 8.369], [5.356, 5.693, 13.638], [7.842, 5.096, 17.557], [8.327, 7.266, 11.016], [6.668, 3.966, 15.174], [0.201, 2.684, 14.434], [2.164, 1.002, 8.359], [5.754, 6.168, 12.075], [2.068, 5.464, 8.782], [10.465, 6.378, 15.1], [5.367, 2.668, 9.723], [5.082, 0.976, 14.421], [8.352, 6.4, 8.011], [6.032, 5.204, 6.895], [10.206, 9.215, 9.152], [9.477, 3.124, 22.908], [1.971, 9.985, 22.289], [2.374, 10.046, 18.916], [4.649, 1.187, 20.966], [2.165, 2.703, 18.498], [2.489, 6.973, 18.475], [3.414, 8.385, 22.738], [7.209, 2.19, 17.428], [7.694, 4.303, 20.837], [1.553, 6.808, 16.532], [10.055, 8.468, 24.553], [5.918, 3.486, 21.523], [2.002, 1.39, 24.214], [3.182, 1.348, 22.551], [0.693, 10.384, 20.586], [5.112, 5.479, 21.694], [5.952, 2.17, 15.819], [4.231, 3.167, 22.704], [8.788, 1.206, 22.704], [3.765, 8.554, 18.929], [10.367, 6.349, 18.858], [6.912, 4.541, 23.449], [6.106, 10.343, 21.642], [4.28, 3.096, 16.625], [9.868, 6.818, 22.667], [7.314, 7.531, 24.479], [6.039, 6.405, 23.528], [7.982, 8.397, 17.349], [9.982, 9.96, 22.413], [1.606, 3.34, 22.415], [2.082, 8.436, 24.368], [6.889, 1.907, 22.353], [2.222, 5.926, 14.641], [0.728, 6.711, 24.128], [1.825, 6.6, 22.429], [9.947, 3.433, 18.679], [9.423, 8.181, 18.913], [2.434, 4.799, 20.378], [1.994, 4.816, 24.437], [3.799, 1.647, 19.233], [10.129, 1.585, 20.971], [7.804, 8.824, 20.846], [2.327, 2.894, 16.414], [0.354, 8.358, 20.395], [8.821, 5.028, 22.669], [7.812, 6.839, 19.298], [0.857, 3.182, 20.28], [5.229, 6.538, 19.04], [1.376, 6.571, 20.334], [3.125, 4.961, 22.729], [0.614, 3.173, 24.109], [8.027, 1.853, 14.844], [8.484, 8.328, 23.074], [9.997, 1.208, 24.396], [6.563, 6.894, 17.469], [10.317, 4.899, 20.947], [4.852, 0.659, 17.863], [7.481, 10.121, 23.072], [6.306, 7.326, 20.623], [10.018, 4.999, 24.449], [6.77, 0.061, 16.074], [5.498, 8.176, 22.291], [7.544, 6.64, 22.1], [5.422, 9.176, 19.95], [4.043, 6.552, 23.789], [4.409, 10.309, 22.976], [9.935, 10.219, 18.847], [3.13, 7.87, 20.78], [8.847, 4.958, 19.338], [2.157, 1.5, 20.688], [4.862, 3.348, 19.621], [0.789, 10.058, 24.002], [5.72, 9.85, 12.86], [2.026, 4.856, 17.0], [3.571, 7.392, 13.821], [9.881, 4.101, 14.449], [0.728, 10.389, 17.002], [4.261, 9.968, 15.946], [2.651, 8.325, 15.829], [5.142, 8.481, 17.39], [1.651, 3.505, 14.433], [8.952, 8.0, 15.351], [2.168, 9.552, 10.294], [7.841, 9.662, 13.866], [7.167, 0.843, 20.114], [3.836, 4.913, 18.405], [2.497, 0.88, 16.201], [0.178, 2.14, 15.976], [0.107, 8.212, 17.081], [7.052, 0.089, 18.336], [8.732, 3.409, 16.513], [1.868, 7.547, 12.061], [5.101, 5.781, 16.379]]}, "structure_after_r2SCAN": {"cell_angstrom": [10.5, 10.5, 30.0], "elements": "O O Si Si Si O O O Si O O Si O O Si O Si O Si Si O O O O O Si O Si O O O O Si O Si Si O O Si O O O O Si O O O O O O Si O O Si O O O O O O Si O Si O Si Si O O O Si Si O O O O O O O Hf O O Hf O Hf O Hf Hf O Hf O Hf Hf O O Hf O O O Hf O O O O O O Hf O O Hf O O Hf O O Hf O Hf O Hf O Hf Hf Hf O Hf O Hf O O O Hf O O O O O O O O O Hf O O Hf Ce O Dy O Dy Dy O O O Dy O O O Dy O O O Ce Dy O O", "tags": "111000111001100110111010000111100000001000100111101011110011111010111000221111211121221112211211222122211221112111112111122122111212121122111112111111111111111111111", "positions_angstrom": [[3.77, 0.969, 10.533], [9.372, 0.503, 11.074], [0.838, 6.423, 11.46], [5.177, 0.056, 7.186], [10.236, 8.836, 7.572], [8.065, 0.122, 8.885], [9.612, 10.058, 15.622], [1.263, 1.383, 10.797], [8.24, 0.129, 14.957], [1.141, 4.42, 7.965], [4.697, 5.555, 6.005], [0.929, 5.055, 14.104], [7.343, 6.477, 15.314], [2.021, 5.082, 5.601], [1.091, 3.98, 6.399], [10.537, 1.634, 13.139], [2.176, 9.102, 11.826], [6.965, 6.523, 7.149], [8.94, 9.897, 10.002], [4.83, 4.181, 9.7], [1.171, 6.183, 9.897], [5.476, 10.496, 8.749], [8.118, 6.654, 9.559], [4.266, 1.364, 6.787], [8.49, 2.088, 7.156], [3.159, 6.142, 6.131], [2.283, 10.496, 5.815], [5.296, 1.06, 10.01], [9.888, 7.11, 11.544], [0.88, 5.167, 12.446], [5.011, 7.417, 11.873], [9.384, 10.019, 6.776], [2.674, 8.983, 6.329], [4.204, 9.258, 6.906], [2.622, 1.268, 6.799], [8.585, 3.684, 6.812], [8.774, 4.814, 7.993], [2.877, 6.382, 7.718], [2.358, 0.594, 9.908], [6.706, 0.15, 6.58], [2.934, 7.616, 5.447], [1.292, 8.655, 7.161], [0.814, 9.794, 12.387], [8.154, 0.487, 7.307], [1.854, 2.555, 6.221], [8.066, 8.817, 10.859], [3.236, 4.559, 9.57], [5.353, 8.538, 14.398], [5.452, 4.888, 11.025], [9.471, 7.399, 7.379], [6.208, 5.313, 15.062], [7.084, 4.106, 6.222], [7.436, 6.436, 12.048], [0.244, 0.718, 11.862], [6.265, 0.615, 11.192], [3.413, 9.4, 12.777], [10.009, 3.853, 5.966], [5.543, 4.683, 8.369], [5.461, 5.577, 13.602], [8.071, 4.958, 17.414], [8.377, 7.234, 11.018], [6.787, 3.815, 15.145], [0.366, 2.585, 14.351], [2.164, 1.002, 8.359], [5.843, 6.072, 12.053], [2.068, 5.464, 8.782], [10.597, 6.27, 14.976], [5.338, 2.641, 9.663], [5.233, 0.845, 14.391], [8.352, 6.4, 8.011], [6.032, 5.204, 6.895], [10.206, 9.215, 9.152], [9.699, 2.95, 22.787], [2.193, 9.81, 22.169], [2.741, 9.909, 18.744], [4.884, 1.028, 20.828], [2.408, 2.598, 18.406], [2.622, 6.804, 18.363], [3.636, 8.21, 22.617], [7.467, 2.033, 17.362], [7.899, 4.095, 20.716], [1.688, 6.677, 16.425], [10.278, 8.294, 24.432], [6.136, 3.283, 21.392], [2.224, 1.215, 24.094], [3.405, 1.174, 22.431], [0.907, 10.243, 20.487], [5.361, 5.332, 21.545], [6.079, 1.999, 15.842], [4.453, 2.992, 22.583], [9.01, 1.031, 22.583], [3.977, 8.309, 18.843], [10.454, 6.24, 18.865], [7.134, 4.366, 23.328], [6.294, 10.177, 21.547], [4.405, 3.04, 16.505], [10.09, 6.644, 22.546], [7.536, 7.357, 24.358], [6.261, 6.23, 23.407], [8.15, 8.256, 17.339], [10.204, 9.785, 22.292], [1.828, 3.166, 22.294], [2.305, 8.262, 24.247], [7.085, 1.724, 22.258], [2.355, 5.807, 14.528], [0.95, 6.536, 24.007], [2.047, 6.426, 22.308], [10.169, 3.27, 18.569], [9.494, 8.047, 19.018], [2.636, 4.652, 20.265], [2.216, 4.641, 24.316], [4.002, 1.478, 19.092], [10.352, 1.43, 20.871], [8.213, 8.56, 20.623], [2.47, 2.757, 16.305], [0.638, 8.225, 20.291], [9.044, 4.854, 22.548], [7.879, 6.589, 19.182], [1.072, 3.027, 20.163], [5.317, 6.384, 18.929], [1.533, 6.397, 20.24], [3.347, 4.787, 22.608], [0.836, 2.998, 23.988], [8.158, 1.717, 14.755], [8.706, 8.153, 22.954], [10.22, 1.033, 24.275], [6.718, 6.752, 17.39], [10.519, 4.71, 20.845], [5.148, 0.703, 17.62], [7.703, 9.947, 22.951], [6.434, 7.062, 20.522], [10.24, 4.824, 24.328], [6.965, -0.108, 15.991], [5.72, 8.002, 22.17], [7.76, 6.478, 21.975], [5.694, 8.993, 19.839], [4.266, 6.377, 23.669], [4.632, 10.134, 22.855], [10.176, 10.062, 18.756], [3.379, 7.676, 20.687], [9.034, 4.768, 19.208], [2.38, 1.326, 20.563], [5.051, 3.19, 19.497], [1.012, 9.883, 23.881], [5.848, 9.782, 12.839], [2.086, 4.705, 16.885], [3.689, 7.312, 13.75], [10.031, 3.989, 14.355], [0.914, 10.143, 16.883], [4.396, 9.835, 15.912], [2.781, 8.221, 15.743], [5.328, 8.36, 17.304], [1.81, 3.388, 14.298], [9.097, 7.861, 15.334], [2.258, 9.491, 10.245], [7.992, 9.542, 13.769], [7.478, 0.613, 20.077], [3.952, 4.728, 18.276], [2.655, 0.751, 16.127], [0.344, 2.022, 15.877], [0.251, 8.018, 16.968], [7.283, -0.038, 18.24], [8.895, 3.277, 16.368], [1.954, 7.481, 12.023], [5.225, 5.646, 16.323]]}, "notes_on_the_results": {"known_limit": "Where our DFT code holds a lanthanide's 4f shell in the core, it uses pslibrary's PAW files with an added f projector. That projector was set by agreement with VASP, so a repeat in VASP isn't wholly independent. "}, "run_times": ["melt and quench of 2 cells with the learned potential PET-MAD, 64 runs (165 atoms): 2,135 to 6,013 s each on 4 vCPUs (AMD EPYC, Intel Xeon).", "r²SCAN relaxation in our DFT code, 128 runs (165 atoms): 300 to 4,334 s each on 16 vCPUs (AMD EPYC, Intel Xeon).", "HSE06 single point in our DFT code, 4 runs (165 atoms): 596 to 1,143 s each on 16 vCPUs (AMD EPYC, Intel Xeon)."]}